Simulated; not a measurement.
{"property": "migration barrier of a dopant or an impurity", "host": "Cu2O", "host_structure": "cuprite", "guest": "He", "defect": "interstitial He", "charge": 0, "unpaired_electrons": 0, "choice_of_charge": "Only this charge was tried. It needn't be the stable one at a given Fermi level.", "definition": "The highest point of the lowest path that was found on which the guest can travel without end in at least one direction, counted from the defect's lowest form (a form is a relaxed local minimum), at a fixed charge and spin. As for diffusion in equilibrium, the path needn't pass through that form, though a guest that starts there has to get out of it first. The guest may take a host atom's site while that atom stays beside it (within 3.3 Å for the lowest form, unless the path has a lower one, and about 4.7 Å on the way, or 0.3 Å more in the larger cell). It leaves out the energy to form the defect, and any trapping at others.", "method": "Plane-wave PAW DFT in our DFT code, on the host's r²SCAN lattice, with the supercell fixed and all atoms free. Forms were relaxed from many starts and joined by climbing-image elastic bands, in r²SCAN at 420 eV, in 96 sites with one mean-value k-point. The search then went on from its low forms and hops in 192 sites with one mean-value k-point. In all it took 29 relaxations and 16 bands in r²SCAN. r²SCAN's barrier is from single points on the deciding structures, at 520 eV with 2×2×2 k-points. HSE06's adds to each of those the change from r²SCAN to HSE06 in the 96-site cell, where both relaxed the forms and the bands. HSE06 had no search of its own. The barrier has no spin polarisation. Single points at 420 eV, with the searches' k-points, then tested the lowest form and the highest saddle against r²SCAN's triplet and, if that lay under 2.5 eV above, against a start with opposite spins. Warnings about magnetism can come from those. There is no zero-point, thermal, spin–orbit or added dispersion term.", "known_errors": "Against measured barriers of interstitials, r²SCAN missed 13 in covalent semiconductors, mostly silicon, by 0.11 eV on average (at worst 0.75 too low); 5 of H, Li and He in TiO₂, SnO₂ and In₂O₃ by 0.42 eV on average (at worst 1.15 too low); and 10 loosely measured ones, most in nitrides, by 0.43 eV on average (at worst 1.15 too low). HSE06 did about as well. None was of a halogen or in HfO₂, ZrO₂ or Al₂O₃, and a measured barrier can include trapping or be along a harder direction. The search can miss a lower form or path. A second one, with other random starts and twice the effort, moved 3 of 97 barriers by over 0.1 eV. VASP, on the same structures, came within 0.02 eV of 18 r²SCAN barriers of closed-shell defects in hosts with a gap, on average, and 0.11 at worst.", "migration_barrier_eV": {"r2SCAN": 0.03, "HSE06": 0.02}, "r2SCAN_barrier_is_for_travel": "in all three dimensions", "directions": {"about": "These are r²SCAN's as relaxed, and those by extent count from form A. Directions and planes are in the conventional cell, and stand for their equivalents, which together may span more dimensions than one path does. All but the lowest had a lighter search, and so are upper bounds.", "r2SCAN_barriers_by_extent_of_travel_eV": {"in all three dimensions": 0.02}}, "path": {"about": "Structures and energies here are r²SCAN's as relaxed, before the final single points, and energies count from form A. A letter stands for all of a form's copies by symmetry, and a hop may be taken either way. Up to five of the lowest forms are listed, with those on the path. Other atoms than those named may lie well off their sites.", "forms": {"A": {"r2SCAN_energy_eV": 0.0, "is": "He between the sites. Nearest to the guest are 2 Cu at 2.12 Å and 4 O at 2.42 to 2.44 Å."}}, "hops": [{"hop": 1, "between": ["A", "A"], "largest_moves": "He by 2.6 Å", "r2SCAN_energies_along_it_eV": [0.0, 0.01, 0.02, 0.0, 0.01, 0.02, 0.0], "is_the_highest": true}], "a_sequence_of_hops_that_repeats": [1], "at_the_highest_saddle": "Nearest to the guest are 3 Cu at 2.11 to 2.26 Å, 3 O at 2.33 to 2.44 Å and 1 Cu at 2.54 Å."}, "r2SCAN_as_relaxed_by_sites_in_the_supercell_eV": {"96": 0.02, "192": 0.02, "96, for the larger cell's form and saddle": 0.02}, "structures": {"about": "The cells are the host's r²SCAN ones. The atoms are those within 4.5 Å of the guest, in Å from it, as r²SCAN relaxed them. The saddle needn't lie beside the lowest form.", "space_group": "Pn-3m (224)", "conventional_cell_ang": [[4.246, 0.0, 0.0], [0.0, 4.246, 0.0], [0.0, 0.0, 4.246]], "supercell_ang": [[8.491, 8.491, 8.491], [-8.491, 8.491, -8.491], [-8.491, 8.491, 8.491]], "lowest_form": ["He 0.00 0.00 0.00", "Cu 0.00 -1.52 1.47", "Cu -0.02 1.47 -1.53", "O -1.11 2.15 -0.12", "O 1.09 -0.13 2.16", "O 1.08 0.07 -2.19", "O -1.09 -2.18 0.07", "Cu 2.17 0.99 1.16", "Cu -2.19 1.16 1.00", "Cu 2.16 -1.05 -1.19", "Cu -2.18 -1.19 -1.05", "Cu -0.05 3.17 0.97", "Cu 0.04 0.97 3.17", "Cu -0.04 -3.21 -1.03", "Cu 0.03 -1.03 -3.21", "O 3.08 2.10 -0.01", "O -3.09 -0.01 2.10", "O 3.09 -2.15 -0.03", "O -3.10 -0.03 -2.15", "Cu 2.05 3.18 -1.11", "Cu -2.06 -1.11 3.18", "Cu 2.06 -3.23 1.06", "Cu -2.07 1.06 -3.23", "Cu 2.15 1.08 -3.27", "Cu 2.16 -1.14 3.25", "Cu -2.17 3.24 -1.14", "Cu -2.16 -3.27 1.08", "Cu 4.17 1.05 -1.06", "Cu 4.18 -1.10 1.02", "Cu -4.19 -1.06 1.05", "Cu -4.19 1.02 -1.10"], "highest_saddle": ["He 0.00 0.00 0.00", "Cu 0.87 0.88 1.71", "Cu 0.66 -1.68 -1.35", "Cu -1.69 0.66 -1.35", "O -0.50 -0.49 -2.23", "O -0.40 -0.38 2.35", "O 1.71 1.72 0.23", "Cu -1.52 -1.50 1.38", "O 1.67 -2.42 0.04", "O -2.43 1.68 0.04", "Cu 2.77 0.71 -0.88", "Cu 0.70 2.78 -0.88", "Cu 2.74 -1.41 1.15", "Cu 0.60 0.61 -3.18", "Cu -1.42 2.75 1.15", "O -2.48 -2.47 0.13", "Cu 0.65 -3.51 1.12", "Cu 0.66 -1.46 3.38", "Cu -1.47 0.67 3.38", "Cu -3.52 0.66 1.12", "Cu -1.55 -1.54 -3.27", "Cu -1.44 -3.55 -0.95", "Cu -3.56 -1.43 -0.95", "Cu 2.80 2.81 1.22", "O 3.74 -0.37 -2.02", "O -0.38 3.76 -2.02", "Cu 2.72 -1.46 -3.10", "Cu -1.47 2.73 -3.10", "O 3.80 -0.40 2.28", "O -0.40 3.81 2.28", "Cu 2.80 0.69 3.40", "Cu 0.68 2.81 3.40"]}, "warnings_in_any_run_including_those_set_aside": {"cutoff_below_recommended": "The cutoff of 420 eV is below the recommended 700 eV.", "neb_end_point": "The last end point is roughly 0.001 eV above its minimum, with a residual force of 0.0248 eV/Å, so the barrier from this end point is underestimated.", "lost_moment": "An atom or the cell lost its initial magnetic moment.", "no_starting_moments": "The calculation may have missed a lower-energy magnetic state."}, "run_times": ["a first look at one charge, with several r²SCAN relaxations side by side, in our DFT code (97 atoms): 303 s on 16 vCPUs (AMD EPYC).", "a stretch of the search, which is many r²SCAN relaxations and elastic bands, in our DFT code, 3 runs (97 to 193 atoms): 1,097 to 6,084 s each on 16 vCPUs (AMD EPYC).", "r²SCAN single point, in our DFT code, 2 runs (97 atoms): 34 to 36 s each on 16 vCPUs (AMD EPYC).", "r²SCAN single point, at the higher cutoff and on the finer mesh, in our DFT code, 2 runs (193 atoms): 343 to 396 s each on 16 vCPUs (AMD EPYC).", "relaxations in r²SCAN and then in HSE06, in our DFT code (97 atoms): 362 s on 16 vCPUs (AMD EPYC).", "elastic bands in r²SCAN and then in HSE06, with their ends' relaxations, in our DFT code (97 atoms): 1,920 s on 16 vCPUs (AMD EPYC).", "HSE06 single point, in our DFT code (97 atoms): 310 s on 16 vCPUs (AMD EPYC).", "r²SCAN single points that test a closed shell against spin-polarised states, in our DFT code (193 atoms): 668 s on 16 vCPUs (AMD EPYC).", "r²SCAN and HSE06 single points that test a closed shell against spin-polarised states, in our DFT code, 2 runs (97 atoms): 1,951 to 1,952 s each on 16 vCPUs (AMD EPYC)."]}